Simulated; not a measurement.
{"formula": "Sr3Ca2Pt2", "space_group": "C2/m", "property": "electric field gradients and quadrupole couplings", "method": {"name": "r²SCAN", "program": "dft", "known_error": "These runs use's own PAW data, which differ from the ground state's."}, "notes": ["The gradients are for atoms at rest. Vzz is the tensor's principal value of largest size. A coupling is the size of eQVzz/h, for the isotope's tabulated quadrupole moment Q (Stone, IAEA, INDC(NDS)-0833, 2021). A site's number counts its element's sites in the structure's order.", "Spin–orbit coupling is left out, which can move the gradients at and beside Pt. In our tests it moved some heavy elements' by next to nothing, and Bi's in Bi₂Se₃ by over half.", "We haven't compared a gradient at Pt with measurement, so the known error doesn't cover it."], "caution": "Some of these results are doubtful; see the notes after them.", "structure": {"cell": {"a": 13.679, "b": 4.186, "c": 8.679, "beta": 110.23}, "sites": [["Sr", "2a", 0, 0, 0], ["Sr", "4i", 0.1287, 0, 0.4358], ["Ca", "4i", 0.3163, 0, 0.1654], ["Pt", "4i", 0.3183, 0, 0.7964]], "relaxed_in": "r²SCAN", "starting_structure": "a calculated one from the Alexandria database"}, "values": {"sites": {"Sr1": {"Vzz_1e21_V_per_m2": 8.98, "asymmetry": 0.07, "isotope": "87Sr", "quadrupole_coupling_size_MHz": 66.2, "highest_NQR_line_MHz": 11.0}, "Sr2": {"Vzz_1e21_V_per_m2": 2.16, "asymmetry": 0.19, "isotope": "87Sr", "quadrupole_coupling_size_MHz": 15.9, "highest_NQR_line_MHz": 2.64}, "Ca": {"Vzz_1e21_V_per_m2": 1.91, "asymmetry": 0.23, "isotope": "43Ca", "quadrupole_coupling_size_MHz": 1.88, "highest_NQR_line_MHz": 0.401}, "Pt": {"Vzz_1e21_V_per_m2": 6.0, "asymmetry": 0.88, "Vzz_axis": "along b"}}}, "ground_state": {"method": "r²SCAN", "program": "dft", "energy_above_hull_meV_per_atom": 32, "magnetic_order": "none"}, "notes_on_the_results": {"notes": ["By Löwdin's projections in the DFT code, Pt's d orbitals hold 9.21 electrons, and dxy + dx²−y² − (dxz + dyz)/2 − dz² is −0.01, with z along the axis of Vzz. These counts move charge from anions to cations, so they compare only between sites with like neighbours, and to about 0.03 electron. A positive imbalance makes Vzz more positive, but uneven p orbitals, which aren't counted, often outweigh it.", "The gradient at Pt is what is left of large parts that cancel.", "At Sr1, Sr2 and Ca, a coarser mesh of k-points may change the gradient by up to a quarter, or by 0.04 × 10²¹ V/m² where it is small.", "Where the asymmetry is near 1, Vzz's sign and axis say little."]}, "run_times": {"this_property": ["r²SCAN single point with electric field gradients (7 atoms, 1,760 k-points): 76 s on 16 vCPUs (Intel Xeon).", "r²SCAN single point with electric field gradients on a coarser k-mesh as a check (7 atoms, 864 k-points): 2.9 min on 4 vCPUs (Intel Xeon).", "r²SCAN single point (7 atoms, 441 k-points): 21 s on 16 vCPUs (Intel Xeon).", "Together these used 37 vCPU-minutes."]}}